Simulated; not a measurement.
{"reaction": "[Mn(H₂O)₆]²⁺ + C₆H₅N₃ ⇌ [Mn(C₆H₅N₃)(H₂O)₅]²⁺ + H₂O", "what": "Binding of C₆H₅N₃, to give Mn(II) with 1 × benzotriazole, at a net charge of +2", "ligand": {"name": "benzotriazole", "as_a_neutral_molecule": "C₆H₅N₃", "SMILES_without_its_movable_protons,_and_with_its_donors_numbered": "c12ccccc1[n-:1][n:2][n:3]2"}, "about": "An equilibrium in water at 25 °C and infinite dilution, of the sort that decides what wet etches, cleans and polishes dissolve and keep in solution. A complex here has one central atom, and is given in its lowest form found, with whatever number of bound waters that has. Ions and ligands are crossed to fill series, so many of these species would really precipitate, polymerise or react further, or form too slowly to be seen, and none of that is considered.", "series": ["Binding of C₆H₅N₃, to give M(II) with 1 × benzotriazole, at a net charge of +2", "Binding of L, with a charge of 0, to give Mn(II) with 1 × L, at a net charge of +2", "Binding of C₆H₅N₃, to give Mn(II) with n × benzotriazole, at a net charge of +2"], "method": {"solvent": "There are two models of the water, both inside a continuum. The fuller one gives each solute 12 explicit outer waters, beyond any that are bound to its centre. The other has no outer waters. The continuum has no hydrogen bonds, and hydrates small or highly charged ions too weakly, so without outer waters a reaction that neutralises charge is often too favourable by many powers of ten.", "structures": "The learned potential OrbMol-v2, with a cheap continuum and corrections from DFT, searched the number of bound waters, the donors, the protons' places, the shape and the conformation. The lowest forms were then relaxed in B3LYP-D4 by PySCF, in C-PCM water with SMD's radii, with def2-SVP on H to F, def2-TZVP on heavier atoms (less the main groups' f functions), and diffuse functions on N, chalcogens and halogens. They were ranked by their free energy in ωB97M-V, the main method, less 8 kJ/mol for each bound water, which is our estimate of its gain from outer waters. The lowest was given outer waters, as were any close second and any likely form with one or two more bound waters, which may last only among outer ones. The lowest of those was then taken, by that method and the potential's vibrations, or by DFT's own where those were in doubt. It's used in every method. The model with no outer waters uses the form from which that cluster was begun, which needn't be its own lowest. Except under its clusters, a species is described below as it is with no outer waters.", "outer_waters": "The learned potential searched about 250 arrangements of the outer waters on that form, and B3LYP-D4 relaxed the whole of the likeliest cluster in which the solute keeps its protons and ligands. Its vibrations are from one-sided differences of DFT's forces, less the potential's estimate of their anharmonic error. A solute X has the chemical potential of X(H₂O)₁₂, less that of (H₂O)₁₂ at a twelfth of the liquid's concentration. One minimum so stands for the liquid's many arrangements. Bound waters may come off as it relaxes, which leaves more than 12 outer ones, and those further ones are subtracted at water's own chemical potential. The solute's conformation isn't searched again among the waters, so it may keep an inner hydrogen bond that they would really open. A free ligand, or an ion with only water's ligands, usually has the mean of two or three independent searches. Any CCSD(T) value with outer waters is ωB97M-V's, plus what CCSD(T) changes in the reaction without them, in which each proton is for this counted as H₃O⁺ less H₂O. There is none if a species has another form among the waters.", "free_energies": "All methods share the terms for nuclear motion: a rigid rotor with B3LYP-D4's unscaled harmonic vibrations, from differences of its forces, with Grimme's free-rotor entropy for modes under about 100 cm⁻¹. Small imaginary wavenumbers, which waters' nearly free turns often give, count as real. The terms include the spin's multiplicity and the symmetry number, which for a complex and its clusters is that of its donors on the nearest ideal polyhedron, halved if it's chiral and its ligand isn't. A linear complex has the whole molecule's, if that is larger. Other forms, conformers and orbital degeneracy aren't counted. Solutes are at 1 mol/L, and water is the pure liquid.", "energies": "Final energies are single points by PySCF, in the def2-TZVPD basis with density fitting, in SMD's continuum of water at 25 °C, with SMD18's radii for Br and I and at least 2 Å for each metal. Elements past Kr have def2's scalar-relativistic core potentials, and there is no other relativity, no spin–orbit coupling and no counterpoise correction. The second continuum is C-PCM, with 1.2 times the van der Waals radii (1.32 Å for H, and at least 2.4 Å for metals) and no surface tensions. The values in a vacuum are on the same structures. There most ions with two or more negative charges don't bind their last electrons, which only the basis holds in. Open shells are unrestricted. Several fillings of the centre's open shell were tried where its levels lie close.", "water": "With outer waters, a water molecule's chemical potential is the step from (H₂O)₁₂ to (H₂O)₁₃, by the means of about 16 searches of each. Without them, it's that of one molecule in the continuum, at 55.34 mol/L.", "properties": "Charges, spins and Wiberg's bond orders are of ωB97M-V's orbitals in SMD, in intrinsic atomic orbitals that are built on the free atoms' Hartree–Fock orbitals. The frontier levels are that calculation's too, where the lowest empty one is often a diffuse state, and the dipole is about the centre of mass.", "tests": "Of 464 species that were searched again with twice the starts, 13 came out over 14 kJ/mol lower with outer waters, which is 2.5 powers of ten in a constant, and 13 as much higher. The largest fall was 25 kJ/mol. Of 925 searches of outer waters on ions that had several, 1 ended over 25 kJ/mol above their middle one, or the lower of two. Such a stray is left out, but wouldn't be noticed in a complex with a ligand, which nearly always has only one. In 189 reactions with no outer waters, ωB97M-V/def2-QZVPPD was 2.9 kJ/mol from the main method on average (4.2% of their free energies' mean size). In 189 reactions with no outer waters, ωB97M-V by Psi4 was 0.9 kJ/mol from the main method on average (1.3% of their free energies' mean size).", "runs": "The runs below include those on rival forms, whose warnings needn't apply to the forms that are used."}, "results": [{"model": "with 12 outer waters", "equation": "[Mn(H₂O)₆]²⁺ + C₆H₅N₃ ⇌ [Mn(C₆H₅N₃)(H₂O)₅]²⁺ + H₂O", "known_error": "Against 553 binding constants that were measured, or follow from measured constants, ωB97M-V's values with 12 outer waters were 2.5 powers of ten off on average (50% of their mean size), with a mean error of +1.8. The other methods' average misses were: PBE0-D3(BJ) 3.3, r²SCAN-D4 2.9, CCSD(T) 2.5 (on 131). Between like-charged cases that differ only in the ion or the ligand, the 2741 changes were off by 67% of their measured mean size, and 92% of the 1754 of a power of ten or more had the right sign. Within one oxidation state, the 2708 changes were off by 67% of their measured mean size, and 92% of the 1736 of a power of ten or more had the right sign. The check of ωB97M-V, whose marks were 2 powers of ten, 50% and 85%, was missed. For the 270 with a ligand that we class, like this one, as binding by one donor, the mean error was +0.3, with a standard deviation of 1.9. For the 78 with this case's charges, the mean error was +2.4, with a standard deviation of 1.8. For the 22 with this ion, the mean error was +1.9, with a standard deviation of 3.3. Too few have this ligand to give an error for those.", "scatter": "Independent searches of one solute's outer waters scatter by about 6 kJ/mol, which here is a standard deviation of about 1.4 in the value.", "log₁₀ K of binding": {"ωB97M-V": 0.2, "PBE0-D3(BJ)": 0.5, "r²SCAN-D4": 0.3}, "agreement": "The 3 methods agree in sign, and span 0.3. They share the structures and the model of the water, whose errors aren't in that spread."}, {"model": "with no outer waters", "equation": "[Mn(H₂O)₆]²⁺ + C₆H₅N₃ ⇌ [Mn(C₆H₅N₃)(H₂O)₅]²⁺ + H₂O", "known_error": "Against 553 binding constants that were measured, or follow from measured constants, ωB97M-V's values with no outer waters were 9.3 powers of ten off on average (185% of their mean size), with a mean error of +9.3. The other methods' average misses were: PBE0-D3(BJ) 10.0, r²SCAN-D4 10.1, LC-ωPBE-D3(BJ) 10.4, CCSD(T) 9.1 (on 188). Between like-charged cases that differ only in the ion or the ligand, the 2741 changes were off by 121% of their measured mean size, and 93% of the 1754 of a power of ten or more had the right sign. Within one oxidation state, the 2708 changes were off by 120% of their measured mean size, and 93% of the 1736 of a power of ten or more had the right sign. The check of ωB97M-V, whose marks were 2 powers of ten, 50% and 85%, was missed. For the 270 with a ligand that we class, like this one, as binding by one donor, the mean error was +6.9, with a standard deviation of 5.1. For the 78 with this case's charges, the mean error was +4.3, with a standard deviation of 3.5. For the 22 with this ion, the mean error was +7.7, with a standard deviation of 5.3. Too few have this ligand to give an error for those.", "log₁₀ K of binding": {"ωB97M-V": -0.8, "PBE0-D3(BJ)": -0.2, "r²SCAN-D4": -0.6, "LC-ωPBE-D3(BJ)": 0.2}, "agreement": "The 4 methods differ in sign, and span 1.0. They share the structures and the model of the water, whose errors aren't in that spread.", "in_another_continuum": {"ωB97M-V in C-PCM": -0.1}}], "free_energy's_parts_kJ_per_mol": {"ωB97M-V energy in a vacuum": -136.9, "ωB97M-V SMD solvation": 117.6, "B3LYP-D4 nuclear motion, with spin and symmetry": 23.7, "total with no outer waters": 4.4, "ωB97M-V change to the model with outer waters": -5.8, "total with 12 outer waters": -1.4}, "species": [{"species": "[Mn(H₂O)₆]²⁺", "spin": "sextet", "spins_tried": ["sextet"], "ωB97M-V_⟨S²⟩": 8.752, "coordination_number": 6, "shape": "octahedral", "bonds_to_the_centre": [{"donor": "H₂O", "B3LYP-D4_lengths_Å": [2.21, 2.212, 2.213, 2.213, 2.215, 2.215], "ωB97M-V_bond_orders": [0.15, 0.15, 0.15, 0.15, 0.15, 0.15]}], "ωB97M-V_charges_e": {"Mn": 1.48, "H₂O, on average": 0.09}, "ωB97M-V_spin_on_the_centre": 4.81, "most_positive_proton": {"on": "O", "ωB97M-V_charge_e": 0.435, "B3LYP-D4_bond_length_Å": 0.971}, "ωB97M-V_levels_eV": {"highest filled": -10.016, "lowest empty": 0.285}, "ωB97M-V_dipole_D": 3.4, "ωB97M-V_SMD_solvation_energy_kJ_per_mol": -900.8, "B3LYP-D4_zero_point_energy_kJ_per_mol": 376.2, "symmetry_number": 24, "searched": {"relaxations by the learned potential": 264, "constitutions ranked by DFT": 10, "forms that DFT began to relax": 6}, "other_forms": [{"form": "[Mn(H₂O)₇]²⁺", "spin": "sextet", "shape": "capped trigonal prismatic", "donors": {"H₂O": 7}, "free_energy_above_it_with_no_outer_waters_kJ_per_mol": {"ωB97M-V": 15.7, "PBE0-D3(BJ)": 20.6, "r²SCAN-D4": 13.2, "LC-ωPBE-D3(BJ)": 22.6}}, {"form": "[Mn(H₂O)₅]²⁺", "spin": "sextet", "shape": "trigonal bipyramidal", "donors": {"H₂O": 5}, "free_energy_above_it_with_no_outer_waters_kJ_per_mol": {"ωB97M-V": 18.7, "PBE0-D3(BJ)": 15.2, "r²SCAN-D4": 19.7, "LC-ωPBE-D3(BJ)": 13.6}}], "forms_compared_with_outer_waters": {"about": "Each is from its own search, and as DFT left it. Their free energies are by ωB97M-V and the learned potential's vibrations, and are unsure by about 10 kJ/mol. ", "forms": [{"form": "[Mn(H₂O)₆]²⁺", "spin": "sextet", "shape": "octahedral", "donors": {"H₂O": 6}, "free_energy_kJ_per_mol": 0}, {"form": "[Mn(H₂O)₇]²⁺", "spin": "sextet", "shape": "capped trigonal prismatic", "donors": {"H₂O": 7}, "free_energy_kJ_per_mol": 14}]}, "its_clusters_with_outer_waters": [{"hydrogen_bonds_given_to_the_outer_waters": 12, "hydrogen_bonds_taken_from_them": 3, "ωB97M-V_charge_on_them_e": 0.6, "B3LYP-D4_bonds_to_the_centre_Å": {"H₂O": [2.188, 2.193, 2.224, 2.242, 2.256, 2.274]}, "ωB97M-V_chemical_potential_less_that_with_no_outer_waters_kJ_per_mol": -12.7}, {"hydrogen_bonds_given_to_the_outer_waters": 12, "hydrogen_bonds_taken_from_them": 4, "ωB97M-V_charge_on_them_e": 0.56, "B3LYP-D4_bonds_to_the_centre_Å": {"H₂O": [2.191, 2.219, 2.229, 2.239, 2.254, 2.256]}, "ωB97M-V_chemical_potential_less_that_with_no_outer_waters_kJ_per_mol": -19.8}]}, {"species": "C₆H₅N₃", "spin": "singlet", "the_ligands'_movable_protons_are_on": {"ring N (like atom 1)": 1}, "most_positive_proton": {"on": "N", "ωB97M-V_charge_e": 0.377, "B3LYP-D4_bond_length_Å": 1.019}, "ωB97M-V_most_negative_donor's_charge_e": -0.27, "ωB97M-V_levels_eV": {"highest filled": -8.981, "lowest empty": 0.652}, "ωB97M-V_dipole_D": 5.94, "ωB97M-V_SMD_solvation_energy_kJ_per_mol": -43.2, "B3LYP-D4_zero_point_energy_kJ_per_mol": 279.1, "symmetry_number": 1, "searched": {"relaxations by the learned potential": 176, "constitutions ranked by DFT": 2, "forms that DFT began to relax": 2}, "its_clusters_with_outer_waters": [{"hydrogen_bonds_given_to_the_outer_waters": 1, "hydrogen_bonds_taken_from_them": 2, "ωB97M-V_charge_on_them_e": -0.08, "ωB97M-V_chemical_potential_less_that_with_no_outer_waters_kJ_per_mol": 19.0}, {"hydrogen_bonds_given_to_the_outer_waters": 1, "hydrogen_bonds_taken_from_them": 2, "ωB97M-V_charge_on_them_e": -0.08, "ωB97M-V_chemical_potential_less_that_with_no_outer_waters_kJ_per_mol": 19.6}, {"hydrogen_bonds_given_to_the_outer_waters": 1, "hydrogen_bonds_taken_from_them": 2, "ωB97M-V_charge_on_them_e": -0.07, "ωB97M-V_chemical_potential_less_that_with_no_outer_waters_kJ_per_mol": 11.4}]}, {"species": "[Mn(C₆H₅N₃)(H₂O)₅]²⁺", "spin": "sextet", "spins_tried": ["sextet"], "ωB97M-V_⟨S²⟩": 8.752, "coordination_number": 6, "shape": "octahedral", "opposite_each_other": ["H₂O and H₂O", "H₂O and H₂O", "H₂O and ring N (like atom 1) of C₆H₅N₃"], "bonds_to_the_centre": [{"donor": "ring N (like atom 1) of C₆H₅N₃", "B3LYP-D4_lengths_Å": [2.215], "ωB97M-V_bond_orders": [0.19]}, {"donor": "H₂O", "B3LYP-D4_lengths_Å": [2.214, 2.221, 2.221, 2.23, 2.234], "ωB97M-V_bond_orders": [0.15, 0.15, 0.15, 0.15, 0.14]}], "ωB97M-V_charges_e": {"Mn": 1.46, "C₆H₅N₃": 0.12, "H₂O, on average": 0.08}, "ωB97M-V_spin_on_the_centre": 4.81, "the_ligands'_movable_protons_are_on": {"ring N (like atom 1)": 1}, "most_positive_proton": {"on": "O", "ωB97M-V_charge_e": 0.435, "B3LYP-D4_bond_length_Å": 0.971}, "ωB97M-V_levels_eV": {"highest filled": -9.277, "lowest empty": 0.2}, "ωB97M-V_dipole_D": 14.23, "ωB97M-V_SMD_solvation_energy_kJ_per_mol": -795.7, "B3LYP-D4_zero_point_energy_kJ_per_mol": 599.5, "symmetry_number": 4, "searched": {"relaxations by the learned potential": 220, "constitutions ranked by DFT": 19, "forms that DFT began to relax": 9}, "other_forms": [{"form": "[Mn(C₆H₅N₃)(H₂O)₆]²⁺", "spin": "sextet", "shape": "pentagonal bipyramidal", "donors": {"ring N (like atom 1) of C₆H₅N₃": 1, "H₂O": 6}, "the_ligands'_movable_protons_are_on": {"ring N (like atom 1)": 1}, "free_energy_above_it_with_no_outer_waters_kJ_per_mol": {"ωB97M-V": 24.7, "PBE0-D3(BJ)": 27.9, "r²SCAN-D4": 23.1, "LC-ωPBE-D3(BJ)": 30.9}}, {"form": "[Mn(C₆H₅N₃)(H₂O)₄]²⁺", "spin": "sextet", "shape": "trigonal bipyramidal", "donors": {"ring N (like atom 1) of C₆H₅N₃": 1, "H₂O": 4}, "the_ligands'_movable_protons_are_on": {"ring N (like atom 1)": 1}, "free_energy_above_it_with_no_outer_waters_kJ_per_mol": {"ωB97M-V": 18.5, "PBE0-D3(BJ)": 13.5, "r²SCAN-D4": 18.1, "LC-ωPBE-D3(BJ)": 13.0}}], "B3LYP-D4_harmonic_wavenumbers_cm⁻¹": "28i 27 37 46 58 62 70 72 90 100 105 110 111 112 118 166 201 222 229 239 260 283 289 293 304 322 329 334 338 393 435 451 472 485 490 514 541 550 582 640 647 708 775 796 800 888 915 992 1017 1033 1050 1135 1147 1174 1266 1302 1321 1348 1427 1433 1486 1542 1572 1573 1576 1577 1591 1645 1680 3194 3205 3222 3228 3575 3730 3752 3753 3754 3755 3817 3829 3830 3830 3831", "B3LYP-D4_atoms_Å": "Mn 0.000 0.000 0.000; C -2.712 -1.837 0.276; C -3.493 -1.050 1.144; C -4.744 -1.546 1.472; C -5.220 -2.785 0.960; C -4.463 -3.568 0.102; C -3.195 -3.062 -0.230; N -2.175 -3.506 -1.022; N -1.156 -2.658 -1.019; N -1.454 -1.653 -0.248; H -3.126 -0.099 1.530; H -5.390 -0.973 2.142; H -6.215 -3.126 1.254; H -4.824 -4.517 -0.295; O 0.665 -0.526 -2.067; O 1.480 1.656 0.047; O -1.500 1.468 -0.729; O 1.568 -1.347 0.837; O -0.565 0.530 2.074; H -2.120 -4.360 -1.578; H 1.605 -0.405 -2.280; H 0.458 -1.446 -2.305; H 2.420 1.413 0.006; H 1.369 2.374 -0.596; H -1.526 2.334 -0.291; H -1.509 1.658 -1.681; H 2.232 -1.679 0.211; H 2.071 -1.024 1.601; H -1.009 -0.148 2.609; H 0.145 0.881 2.636", "its_clusters_with_outer_waters": [{"hydrogen_bonds_given_to_the_outer_waters": 11, "hydrogen_bonds_taken_from_them": 5, "ωB97M-V_charge_on_them_e": 0.46, "B3LYP-D4_bonds_to_the_centre_Å": {"ring N (like atom 1) of C₆H₅N₃": [2.258], "H₂O": [2.163, 2.248, 2.253, 2.261, 2.262]}, "ωB97M-V_chemical_potential_less_that_with_no_outer_waters_kJ_per_mol": -14.4}], "the_first_cluster's_B3LYP-D4_atoms_Å": "Mn 0.000 0.000 0.000; C -2.767 -1.606 -0.832; C -3.446 -0.601 -1.547; C -4.616 -0.976 -2.187; C -5.113 -2.308 -2.127; C -4.460 -3.306 -1.420; C -3.273 -2.924 -0.771; N -2.369 -3.590 0.003; N -1.397 -2.776 0.382; N -1.605 -1.584 -0.100; H -3.068 0.419 -1.583; H -5.179 -0.231 -2.754; H -6.041 -2.546 -2.652; H -4.840 -4.326 -1.366; O -0.182 0.172 -2.234; O 1.789 1.365 0.092; O -1.417 1.602 0.323; O 1.518 -1.591 -0.524; O 0.202 -0.296 2.233; H -2.354 -4.586 0.343; H 0.584 0.671 -2.633; H -0.120 -0.748 -2.577; H 2.494 0.996 -0.491; H 1.604 2.262 -0.287; H -1.519 1.872 1.265; H -1.453 2.407 -0.247; H 1.127 -2.228 -1.159; H 1.946 -2.076 0.221; H 0.099 -1.236 2.515; H 1.125 -0.063 2.493; O 2.793 -2.400 1.737; H 2.984 -1.483 2.040; H 3.638 -2.873 1.742; O 3.454 -0.007 -1.626; H 2.882 -0.749 -1.315; H 4.367 -0.250 -1.412; O 0.245 -3.058 2.619; H 1.192 -2.995 2.363; H -0.252 -3.071 1.765; O -1.903 1.919 -3.539; H -1.403 1.186 -3.111; H -2.816 1.599 -3.604; O 2.848 0.308 2.412; H 3.315 0.838 3.075; H 2.664 0.902 1.650; O -1.518 1.721 3.048; H -0.888 0.971 2.945; H -1.019 2.409 3.514; O -0.632 -5.589 3.279; H -0.232 -4.700 3.108; H 0.121 -6.192 3.377; O -1.438 3.623 -1.494; H -1.702 3.098 -2.296; H -2.025 4.393 -1.456; O 1.266 3.618 -1.318; H 1.669 4.491 -1.200; H 0.289 3.764 -1.386; O 1.854 1.637 -3.222; H 1.733 2.421 -2.641; H 2.577 1.129 -2.799; O 0.097 -2.564 -2.702; H 0.530 -2.912 -3.497; H -0.734 -3.061 -2.630; O -2.198 -6.094 1.088; H -1.603 -5.968 1.872; H -1.746 -6.740 0.525"}], "run_times": ["a search by a learned potential (OrbMol-v2, with a cheap continuum), with single points by B3LYP-D4 in C-PCM water in PySCF, 3 runs (3 to 22 atoms): 18 to 195 s each on 8 vCPUs (AMD EPYC).", "relaxation of the likeliest forms by B3LYP-D4 in C-PCM water, in PySCF, 2 runs (19 to 22 atoms): 229 to 803 s each on 8 vCPUs (AMD EPYC).", "a search by a learned potential (OrbMol-v2, with a cheap continuum), with single points and forces by B3LYP-D4 in C-PCM water in PySCF (22 atoms): 303 s on 8 vCPUs (AMD EPYC).", "relaxation of the likeliest forms by B3LYP-D4 in C-PCM water, in PySCF, 2 runs (3 to 14 atoms): 17 to 103 s each on 4 vCPUs (AMD EPYC).", "vibrations by B3LYP-D4 in C-PCM water, in PySCF, 2 runs (3 to 14 atoms): 5 to 401 s each on 4 vCPUs (AMD EPYC).", "def2-TZVPD single points in PySCF, in four functionals in SMD water, and in ωB97M-V also in C-PCM and a vacuum, 6 runs (3 to 22 atoms): 11 to 790 s each on 4 vCPUs (AMD EPYC, Intel Xeon).", "vibrations by B3LYP-D4 in C-PCM water, in PySCF, 4 runs (16 to 27 atoms): 174 to 1,312 s each on 16 vCPUs (AMD EPYC, Intel Xeon).", "a search of outer waters by a learned potential (OrbMol-v2, with a cheap continuum), 8 runs (50 to 66 atoms): 606 to 1,579 s each on 32 vCPUs (AMD EPYC, Intel Xeon).", "relaxation with outer waters by B3LYP-D4 in C-PCM water, in PySCF, 7 runs (50 to 58 atoms): 621 to 1,452 s each on 16 vCPUs (AMD EPYC, Intel Xeon).", "def2-TZVPD single points in PySCF, in three functionals in SMD water, 5 runs (50 to 55 atoms): 852 to 1,376 s each on 16 vCPUs (AMD EPYC, Intel Xeon).", "def2-TZVPD single points in PySCF, in three functionals in SMD water, 3 runs (58 to 66 atoms): 956 to 2,087 s each on 32 vCPUs (AMD EPYC, Intel Xeon).", "vibrations with outer waters by B3LYP-D4 in C-PCM water, in PySCF, 18 runs (50 to 66 atoms): 1,050 to 7,256 s each on 32 vCPUs (AMD EPYC, Intel Xeon).", "a search by a learned potential (OrbMol-v2, with a cheap continuum), with single points and forces by B3LYP-D4 in C-PCM water in PySCF (33 atoms): 949 s on 16 vCPUs (AMD EPYC).", "relaxation of the likeliest forms by B3LYP-D4 in C-PCM water, in PySCF (33 atoms): 1,715 s on 16 vCPUs (AMD EPYC).", "def2-TZVPD single points in PySCF, in four functionals in SMD water, and in ωB97M-V also in C-PCM and a vacuum, 3 runs (27 to 33 atoms): 1,056 to 1,357 s each on 8 vCPUs (AMD EPYC, Intel Xeon).", "vibrations by B3LYP-D4 in C-PCM water, in PySCF, 2 runs (30 to 33 atoms): 989 to 1,220 s each on 32 vCPUs (AMD EPYC).", "relaxation with outer waters by B3LYP-D4 in C-PCM water, in PySCF (66 atoms): 2,580 s on 32 vCPUs (Intel Xeon)."]}